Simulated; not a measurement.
{"formula": "Ni2RhInB", "space_group": "P4/mmm", "property": "Bader charges", "method": {"name": "r²SCAN, with Bader's analysis of the density", "program": "our DFT code", "known_error": "In our tests on over 100 crystals, our DFT code's and VASP's mean charges of an element differed by 0.01 e in the median, and by about 0.3 e at most, in perchlorates, where our DFT code's match a calculation with all the electrons."}, "notes": ["A Bader charge is not an oxidation state: in a salt it's usually smaller, and in an alloy it also counts how the atoms share the space.", "Our own script averages the atoms' charges, and gives any maximum of the density on a bond between two like atoms of a non-metal or metalloid to those atoms.", "Electrons between the atoms, as in an electride, count as an atom's unless the density has a maximum there."], "values": {"mean_charges_e": {"Ni": 0.0, "Rh": -0.47, "In": 0.71, "B": -0.23}, "mean_basin_volumes_Å3": {"Ni": 11.8, "Rh": 16.1, "In": 15.6, "B": 7.0}}, "structure": {"cell": {"a": 3.916, "c": 4.053}, "sites": [["Ni", "2e", 0, 0.5, 0.5], ["Rh", "1a", 0, 0, 0], ["In", "1c", 0.5, 0.5, 0], ["B", "1b", 0, 0, 0.5]], "relaxed_in": "r²SCAN", "starting_structure": "a calculated one from the Alexandria database"}, "ground_state": {"method": "r²SCAN", "program": "our DFT code", "energy_above_hull_meV_per_atom": 91, "magnetic_order": "none"}, "run_times": {"this_property": ["Our DFT code, r²SCAN single point with Bader charges (5 atoms, 1,372 k-points): 18 s on 4 vCPUs (AMD EPYC)."]}}